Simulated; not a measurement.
{"formula": "Ba2N2S", "space_group": "C2/c", "property": "electric field gradients and quadrupole couplings", "method": {"name": "r²SCAN+rVV10", "program": "dft", "known_error": "In our tests on 74 crystals, none a known magnet or with a U, 83 quadrupole couplings lay typically 10% from the measured ones, but small ones can be far off, and in four salts with nearly degenerate d orbitals Fe's Mössbauer splittings were mostly 1.6 to 3 times too large."}, "notes": ["The gradients are for atoms at rest. Vzz is the tensor's principal value of largest size. A coupling is the size of eQVzz/h, for the isotope's tabulated quadrupole moment Q (Stone, IAEA, INDC(NDS)-0833, 2021).", "The remaining notes are on the crystal's structure and ground state.", "r²SCAN+rVV10 can choose the wrong magnetic order, or give one to a crystal that really has none."], "caution": "The crystal's structure or ground state is in some doubt; see the notes after the results.", "values": {"sites": {"Ba": {"Vzz_1e21_V_per_m2": -9.17, "asymmetry": 0.43, "isotope": "137Ba", "quadrupole_coupling_size_MHz": 52.4, "highest_NQR_line_MHz": 27.0}, "N": {"Vzz_1e21_V_per_m2": -1.53, "asymmetry": 0.29, "Vzz_axis": "towards a neighbouring N", "isotope": "14N", "quadrupole_coupling_size_MHz": 0.758, "highest_NQR_line_MHz": 0.623}, "S": {"Vzz_1e21_V_per_m2": -0.39, "asymmetry": 0.8, "isotope": "33S", "quadrupole_coupling_size_MHz": 0.659, "highest_NQR_line_MHz": 0.363}}}, "structure": {"cell": {"a": 14.892, "b": 4.409, "c": 7.55, "beta": 102.65}, "sites": [["Ba", "8f", 0.129, 0.2136, 0.137], ["N", "8f", 0.2275, 0.3522, 0.5248], ["S", "4e", 0, 0.7184, 0.25]], "relaxed_in": "r²SCAN+rVV10", "starting_structure": "a calculated one from the Alexandria database"}, "ground_state": {"method": "r²SCAN+rVV10", "program": "dft", "energy_above_hull_meV_per_atom": 32, "magnetic_order": "antiferromagnetic"}, "notes_on_the_results": {"notes": ["By Löwdin's projections, N's p orbital along the axis of Vzz holds 1.23 electrons, and the two across it 1.27 each on average. These counts move charge from anions to cations, so they compare only between sites with like neighbours, and to about 0.03 electron. In our tests an imbalance of under 0.2 electron followed the gradient poorly.", "The gradients are those of the magnetic state, whose order, uneven filling of the orbitals or slight distortion can give a site a gradient or an asymmetry that the structure's symmetry forbids. Where it makes a site's atoms differ, the largest is given. Vzz runs from −1.53 to −1.48 at N and from −9.17 to −8.63 at Ba. An NQR line leaves out the hyperfine field of that order, which would split it.", "The remaining notes are on the crystal's structure and ground state.", "In its magnetic order, a distortion shifts atoms by up to 0.01 Å, which is averaged out in the structure that is given.", "Where a spin is spread over several atoms, as here, the gap in r²SCAN+rVV10 was typically about half of HSE06's in our tests."]}, "run_times": {"this_property": ["r²SCAN+rVV10 single point with electric field gradients (20 atoms, 96 k-points, spin-polarised): 54 s on 16 vCPUs (AMD EPYC).", "r²SCAN+rVV10 single point (20 atoms, 96 k-points, spin-polarised): 81 s on 16 vCPUs (AMD EPYC).", "Together these used 36 vCPU-minutes."]}}